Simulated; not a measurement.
{"formula": "Ba2PtSb2", "space_group": "C2/m", "property": "plasma frequency and Fermi velocity", "method": {"name": "r²SCAN+rVV10", "program": "The DFT code and BoltzTraP2 26.3.1", "known_error": "In our tests on 28 metals, its plasma frequencies missed the measured ones by 13% in the median and were mostly too high, most of all in the magnets Fe and FeSn, at 1.7 and 2.6 times the measured."}, "notes": ["BoltzTraP2 interpolated the bands from 1264 irreducible k-points. The sums over the Fermi surface are at 300 K, without spin–orbit coupling. The plasma frequency is Drude's, unscreened. All electrons are taken to have one mean free path λ, which isn't calculated. Correlations that make electrons heavier are left out."], "values": {"plasma_frequency_eV": 2.14, "rms_fermi_velocity_1e5_m_per_s": 4.06, "resistivity_times_mean_free_path_1e-16_ohm_m2": 49.0, "lowest_plasma_frequency_eV": 0.85, "highest_plasma_frequency_eV": 3.31, "resistivity_times_mean_free_path_along_best_axis_1e-16_ohm_m2": 24.1, "resistivity_times_mean_free_path_along_worst_axis_1e-16_ohm_m2": 202}, "structure": {"cell": {"a": 12.683, "b": 4.495, "c": 12.39, "beta": 109.53}, "sites": [["Ba", "4i", 0.0775, 0, 0.3946], ["Ba", "4i", 0.3086, 0, 0.8622], ["Pt", "4i", 0.4267, 0, 0.1897], ["Sb", "4i", 0.0504, 0, 0.9094], ["Sb", "4i", 0.3414, 0, 0.3556]], "relaxed_in": "r²SCAN+rVV10", "starting_structure": "a calculated one from the Alexandria database"}, "ground_state": {"method": "r²SCAN+rVV10", "program": "dft", "energy_above_hull_meV_per_atom": 30, "magnetic_order": "none"}, "notes_on_the_results": {"notes": ["The plasma frequency is 3.31 eV along b, 1.41 at 15° from a and 0.85 at 15° from the normal to the ab plane, with a root mean square of 2.14. On their own k-mesh, these sums have 0.35 states per eV and atom at the Fermi level.", "The resistivity times λ is 24.1 × 10⁻¹⁶ Ω m² along b, 67.6 at 13° from a and 202 at 13° from the normal to the ab plane, with a harmonic mean of 49.0."]}, "run_times": {"this_property": ["r²SCAN+rVV10 single point with band energies, 7 runs (10 atoms, 162 k-points): from 8 s (bands at 69 k-points) to 51 s (bands at 1,264 k-points) on 16 vCPUs (AMD EPYC), summing to 2.9 min.", "BoltzTraP2, band interpolation and Boltzmann transport, 4 runs (10 atoms, 5 bands): from 3 s (69 irreducible k-points) to 6 s (1,264 irreducible k-points) on 4 vCPUs (AMD EPYC), summing to 18 s.", "Together these used 48 vCPU-minutes."]}}